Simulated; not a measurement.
{"defect": "a vacancy of O", "passivant": "H", "place": "0.8 Å into the amorphous SiO₂ from interface 1, the upper (001) face of Si under SiO₂", "stack": "HfO₂/SiO₂ on Si(001) (model 2)", "series": ["H at the O vacancy of amorphous SiO₂ in a stack of HfO₂/SiO₂ on Si(001) (model 2), by its depth at interface 1, the upper (001) face of Si under SiO₂"], "model": "The clean cell has 289 atoms and is 10.9 × 10.9 Å in the plane. It repeats 16 Å of Si, 6 Å of amorphous SiO₂, 11 Å of amorphous HfO₂ and 6 Å of amorphous SiO₂, with no vacuum. The cell is a periodic stack of 16 Å of Si(001), at its own r²SCAN lattice in the plane, and 11 Å of amorphous HfO₂, of about 9.3 g/cm³, with 6 Å of amorphous SiO₂ between them on each side. The channel's two faces have 24 Si–O and 4 Si–H bonds, and 2 Si–Si between their own atoms. The film has just enough oxygen to close every shell. The learned potentials NEP89 and PET-MAD melted the film and cooled it over about 160 ps, with restraints that kept the faces' chosen bonds, the layers and a small dipole, and kept it from crystallising. It was chosen from several such quenches for a clean gap and a weak field in the channel, in r²SCAN. r²SCAN made and undid 48 defects in it, to let it settle, and relaxed its atoms and its period. A real interface has many local structures, and this is only one model. The disorder of so small a cell leaves a built-in field of about 0.6 V/nm in the film, in HSE06, which shifts its levels with depth.", "method": "Plane-wave PAW DFT in our DFT code, with waves that fade out about a cutoff of 510 eV and end at 561, the one k-point (¼, ¼, ¼) and 0.01 eV of Gaussian smearing. The meta-GGA r²SCAN and the screened hybrid HSE06 each relaxed all the atoms, at a fixed lattice. The learned potential PET-MAD, which knows no charge, relaxed 48 starts of the bare defect and 50 with the passivant, and proposed their forms. Rough neutral single points, and then the relaxed states' orbitals, suggested which charges could be stable with the Fermi level between about -1.6 and 2.7 eV on HSE06's scale below. No charge past ±4 was tried, nor past ±2 in a cell that differs from the clean one only by an O atom or an added H. r²SCAN relaxed the likeliest forms, and any that were built by rule, with the charge +2, +1, 0 or −2 when bare and +1, 0 or −1 with the passivant. In each charge that the bare defect or the passivated one held, it also relaxed any new form among the lowest two that another learned potential found from those forms and 32 or more distortions. For the bare and the passivated defect that search had two rounds, whose starts and forms are counted together, repeats included. The second had more and other distortions, and handed up to twice as many forms to r²SCAN. In both functionals the bare vacancy's +1 also had starts with only one of its two neighbours puckered. HSE06 relaxed the lowest of them, and further starts. Each charge's lowest state was then solved again with a free spin and a search for lower electronic states. A charge counts only if it stays at the defect, and its periodic images are removed by this study's own solution of Komsa and Pasquarello's model for layered dielectrics. The single points are only of the charges that HSE06 holds. So small a cell can't show a shallow level. A layer's band edges are calculated apart, in the same functional on a k-mesh, and lined up by the potential at its inner atoms. They are the bulk material's, and lack a thin layer's confinement, though a monolayer's are those of the lone sheet. A crystal's have r²SCAN's shift from spin–orbit coupling, which nothing else has, and a glass's lie in the tails of its bands. No energy has vibrations or temperature.", "known_errors": "Against 10 measured activation energies of H₂'s reaction with dangling bonds and of the H's loss, with zero-point terms, HSE06 was 0.35 eV off on average (16% of their size). That missed our marks, but beat predicting no change between like cases. The others' mean misses were: HISS 0.36 eV (17%), r²SCAN 0.39 eV (18%). At the Si and Ge of a channel, its barriers counted from H₂ in the gas were on average 0.33 eV too low (21%), and its energies to free an H atom 0.48 eV too high (18%). Some of the measured barriers count from H₂ dissolved in the oxide, which could move that first error by 0.1 eV (6%) either way. Those are all in Si, SiGe, SiC or SiO₂, and no other material's, passivant's or step's energy was checked. r²SCAN's anharmonic X–H stretches were on average 2.6% from 12 measured ones, some of them on free surfaces. That failed our check, as it did no better between like cases than predicting no change. Against 10 measured levels of dangling bonds at Si and SiC under SiO₂, HSE06 was 0.58 eV off on average (28% of the gap). That failed our check, as it did no better between like cases than predicting no change. On Si its +1/0 levels were on average 0.31 eV too low (28%), and its 0/−1 levels 0.13 eV too high (12%). On SiC those of a C adatom over a second-layer C, which may not be the measured centre, were 2.01 eV too high (62%). Against 46 measured levels of main-group defects in bulk crystals, placed in the middle of such stacks' channels, HSE06 gave a value for 43, and was 0.13 eV off on average (7% of the gap). That missed our marks, but beat predicting no change between like cases. Against 24 measured levels of transition metals placed likewise, HSE06 was 0.18 eV off on average (13% of the gap). That passed our check. Against 9 measured levels in insulators, which are less surely assigned, HSE06 gave a value for 7, and was 0.54 eV off on average (8% of the insulator's calculated gap), mostly too low. That missed our marks, but beat predicting no change between like cases. Against 36 measured valence offsets at insulators, HSE06 was 0.73 eV off on average (36% of their size), mostly too low. That missed our marks, but beat predicting no change between like cases. HSE06's isotropic hyperfine couplings were a median of 22% from 9 measured ones. That missed our marks, but beat predicting no change between like cases. This stack's HSE06 barrier for holes from Si into amorphous SiO₂, as a mean over its interfaces, is 0.63 eV (14%) under the median of 4 laboratories' measurements. This stack's HSE06 barrier for holes from amorphous HfO₂ into amorphous SiO₂, as a mean over its interfaces, is 0.32 eV (32%) under the median of 2 laboratories' measurements. This stack's HSE06 barrier for electrons from the valence edge of Si into amorphous SiO₂, as a mean over its interfaces, is 0.60 eV (14%) under the median of 2 laboratories' measurements. A 4×4 k-mesh moved r²SCAN's formation energies of seven defects by up to 0.03 eV (about 1%) in a stack on Si that is 12 Å wide, and a Si vacancy's by 0.18 eV (about 5%) in one of 11 Å. The search for forms had one round unless the method says two, and it can miss a lower one, above all in a glass. After one round, a harder search put some charge over 0.1 eV lower in r²SCAN in 18 of 70 random defects, by 0.55 eV on average (19% of those formation energies) and up to 1.3. After two, a third round did so in 8 of 50 others, by 0.47 eV on average (23% of those formation energies) and up to 1.0. A state with fewer than two unpaired electrons had our DFT code's light search for lower electronic states, and its standard one lowered none of 180 such states. In 139 defects, VASP's r²SCAN levels on the same structures differed by 0.02 eV on average (0.8% of the first layer's HSE06 gap). In 73 cases drawn at random, a wider search from another seed found a passivated form over 0.1 eV lower in r²SCAN for 21, by up to 3.44 eV (74% of its binding energy). In 69 cases, VASP's r²SCAN binding energy on the same structures differed by 0.03 eV on average (0.5%).", "notes": ["In HSE06's charge 0 the passivant has left the defect's own atoms, and bonds to Si94.", "In HSE06's charge −1 the passivant has left the defect's own atoms, and bonds to Si162 and Hf271.", "The lone interstitial: In HSE06's charge +1 it brings the new bonds O171–Hf250 and O245–H290. In HSE06's charge −1 it brings the new bond Si218–H290.", "Bare: The defect may have further levels in its own layer's wider gap, since a charge whose orbital lies in the bands of Si can't be kept on it here.", "Bare: At a level outside the gap of Si, one of the two charges would in time give its carrier to those bands. It stays at the defect here, since this thin cell's gap is wider or its own atoms hold it.", "With the passivant: In HSE06 these atoms have left their sites in the clean stack, by up to 1.5 Å: in charge 0, O99. The energies and levels of such a charge include that rearrangement.", "With the passivant: The defect may have further levels in its own layer's wider gap, since a charge whose orbital lies in the bands of Si can't be kept on it here.", "With the passivant: In charge −1 it lies 2.2 Å into the amorphous SiO₂ from interface 1, the upper (001) face of Si under SiO₂."], "conventions": "Edges, levels and orbitals count from each functional's own valence edge of Si, where that layer comes nearest to the bare defect, though a lone interstitial inside that layer counts from the edge at its own place. A built-in field makes that edge vary with depth, which moves any energy that changes the charge. A binding energy is what it takes to remove the passivant, and a reaction energy is negative where passivation gives energy off. An energy at an edge or at mid-gap has the Fermi level there in Si, and each defect in its lowest held charge. Atoms keep their numbers in the clean stack, added ones follow those, and z runs across the layers. Each near atom is at its periodic image nearest the defect, so a bond may cross the cell's edge. An IAO charge is an atom's charge in our DFT code's intrinsic atomic orbitals.", "band_edges_eV": {"HSE06": {"Si": {"valence": 0.0, "conduction": 1.13}, "amorphous SiO₂": {"valence": -3.94, "conduction": 3.53}, "amorphous HfO₂": {"valence": -3.32, "conduction": 2.24}}, "HISS": {"Si": {"valence": 0.0, "conduction": 1.41}, "amorphous SiO₂": {"valence": -4.46, "conduction": 4.08}, "amorphous HfO₂": {"valence": -3.77, "conduction": 2.59}}, "TASK": {"Si": {"valence": 0.0, "conduction": 1.0}, "amorphous SiO₂": {"valence": -3.72, "conduction": 4.78}, "amorphous HfO₂": {"valence": -3.05, "conduction": 2.27}}, "r²SCAN": {"Si": {"valence": 0.0, "conduction": 0.76}, "amorphous SiO₂": {"valence": -3.34, "conduction": 3.03}, "amorphous HfO₂": {"valence": -2.78, "conduction": 1.67}}, "G₀W₀ from HSE06, in the bulk crystal, on HSE06's scale, with no like correction to the defect's levels": {"known_error": "G₀W₀'s edges aren't shown to be better than the hybrids'. It has no vertex terms or vibrations, its gap of Si is 1.41 eV, or 26% over the 1.12 measured at room temperature, and a start from r²SCAN made seven crystals' gaps 6 to 15% narrower.", "Si": {"valence": -0.55, "conduction": 0.86}}}, "binding_energy_eV": {"against a free H atom": {"with both in charge +1": {"HSE06": 5.03, "HISS": 5.22, "r²SCAN": 5.03}, "with both in charge 0": {"HSE06": 0.86, "HISS": 0.89, "r²SCAN": 1.07}, "at the valence edge": {"HSE06": 1.7, "HISS": 1.89, "r²SCAN": 1.58}, "at mid-gap": {"HSE06": 1.14, "HISS": 1.19, "r²SCAN": 1.28}, "at the conduction edge": {"HSE06": 1.67, "HISS": 1.7, "r²SCAN": 1.66}}, "against interstitial H, as found at one place 2.7 Å into the amorphous SiO₂": {"at the valence edge, where HSE06 gives that the charge +1": {"HSE06": -1.16, "r²SCAN": -1.0}, "at mid-gap, where HSE06 gives that the charge +1": {"HSE06": -1.16, "r²SCAN": -0.95}, "at the conduction edge, where HSE06 gives that the charge −1": {"HSE06": -0.9, "r²SCAN": -0.95}}}, "reaction_energy_at_mid-gap_eV": {"exchanging atoms with H₂ molecules": {"HSE06": 1.13, "HISS": 1.07, "r²SCAN": 1.06}}, "effect on the gap of Si": {"bare, it is neutral across the gap; with the passivant, it has a deep level in the gap": ["HSE06", "HISS", "TASK", "r²SCAN"]}, "lowest_held_charges_as_the_Fermi_level_rises_through_that_gap": {"bare": {"HSE06": ["0"], "HISS": ["0"], "TASK": ["0"], "r²SCAN": ["0"]}, "passivated": {"HSE06": ["+1", "−1"], "HISS": ["+1", "−1"], "TASK": ["+1", "−1"], "r²SCAN": ["+1", "−1"]}}, "charge_transition_levels_eV": {"bare": {"+2/+1, which are never the lowest together in HSE06": {"TASK": 0.3}, "+2/0": {"HSE06": -1.4, "HISS": -1.32, "TASK": -1.8, "r²SCAN": -1.61}, "+1/0, which are never the lowest together in HSE06": {"HSE06": -3.33, "HISS": -3.32, "TASK": -3.91, "r²SCAN": -3.45}}, "passivated": {"+1/0, which are never the lowest together in HSE06": {"HSE06": 0.84, "HISS": 1.0, "TASK": 0.58, "r²SCAN": 0.51}, "+1/−1": {"HSE06": 0.58, "HISS": 0.8, "TASK": 0.41, "r²SCAN": 0.34}, "0/−1, which are never the lowest together in HSE06": {"HSE06": 0.32, "HISS": 0.6, "TASK": 0.24, "r²SCAN": 0.18}}}, "agreement_of_the_functionals": {"spread_of_the_binding_energy_at_mid-gap": "0.14 eV, or 12% of HSE06's binding energy", "all_give_the_reaction_with_the_elements_one_sign": true}, "bare_at_mid-gap_in_HSE06": [{"charge": "0", "net_spin_moment_mu_B": 0, "atoms": [{"atom": "Si216", "bonds_angstrom": {"O103": 1.628, "O221": 1.634, "O243": 1.655, "Si91": 2.358}, "bond_angles_degrees": [104.5, 106.2, 107.6, 109.1, 111.5, 117.6], "iao_charge": 1.42, "iao_charge_in_the_clean_stack": 1.83}, {"atom": "Si91", "bonds_angstrom": {"O99": 1.665, "Si81": 2.354, "Si216": 2.358, "Si88": 2.388}, "bond_angles_degrees": [105.0, 106.2, 106.3, 107.9, 114.5, 117.2], "iao_charge": 0.51, "iao_charge_in_the_clean_stack": 1.08}, {"atom": "Hf125", "bonds_angstrom": {"O156": 1.968, "O171": 1.989, "O143": 2.109, "O192": 2.138, "O186": 2.14, "O137": 2.162}, "iao_charge": 1.54, "iao_charge_in_the_clean_stack": 1.54}, {"atom": "O174", "bonds_angstrom": {"Si273": 1.619, "Hf269": 2.108}, "bond_angles_degrees": [143.3], "iao_charge": -0.9, "iao_charge_in_the_clean_stack": -0.91}, {"atom": "O186", "bonds_angstrom": {"Si170": 1.615, "Hf125": 2.14, "Hf161": 2.398}, "bond_angles_degrees": [84.8, 126.8, 132.9], "iao_charge": -0.89, "iao_charge_in_the_clean_stack": -0.91}, {"atom": "Hf237", "bonds_angstrom": {"O164": 2.049, "O265": 2.06, "O210": 2.101, "O209": 2.106, "O160": 2.162, "O154": 2.176}, "iao_charge": 1.6, "iao_charge_in_the_clean_stack": 1.6}], "distances_across_the_defect_angstrom": {"Si216–Si91": 2.36}, "new_bonds_angstrom": {"Si91–Si216": 2.36}, "broken_bonds_angstrom": {"Hf125–O174": 2.92, "O186–Hf237": 2.94}, "largest_move_of_a_host_atom_angstrom": {"within 5 Å": 0.39, "beyond": 0.49}, "included_correction_for_periodic_images_eV": 0.0}], "passivated_in_HSE06": [{"charge": "+1", "net_spin_moment_mu_B": 0, "atoms": [{"atom": "H290", "bonds_angstrom": {"Si216": 1.531, "Si91": 1.685}, "bond_angles_degrees": [149.0], "iao_charge": -0.21}, {"atom": "Si216", "bonds_angstrom": {"H290": 1.531, "O103": 1.583, "O221": 1.593, "O243": 1.609}, "bond_angles_degrees": [99.1, 101.2, 108.8, 113.3, 113.6, 118.4], "iao_charge": 1.72, "iao_charge_in_the_clean_stack": 1.83}, {"atom": "Si91", "bonds_angstrom": {"O99": 1.621, "H290": 1.685, "Si81": 2.331, "Si88": 2.339}, "bond_angles_degrees": [92.3, 96.8, 111.4, 112.5, 112.5, 125.7], "iao_charge": 0.82, "iao_charge_in_the_clean_stack": 1.08}], "distances_across_the_defect_angstrom": {"Si216–Si91": 3.1}, "new_bonds_angstrom": {"Si91–H290": 1.69, "Si216–H290": 1.53}, "largest_move_of_a_host_atom_angstrom": {"within 5 Å": 0.26, "beyond": 0.16}, "included_correction_for_periodic_images_eV": -0.02, "near_atoms_angstrom": {"O99": [-0.4, -0.82, -0.83], "H290": [1.5, 0.63, -0.2], "Si91": [0.61, 0.21, -1.57], "Si94": [-1.48, -2.03, -1.21], "Si216": [2.14, 1.72, 0.67], "O221": [0.85, 2.38, 1.33], "Si88": [-0.54, 2.03, -2.47], "O105": [-1.83, -2.82, 0.16], "O243": [3.08, 0.8, 1.59], "Si81": [2.44, -0.86, -2.54], "O103": [2.94, 2.72, -0.26], "O283": [-1.25, -2.79, 2.74], "Si201": [0.36, 3.03, 2.76], "Si85": [-3.13, -0.89, -2.54], "Si146": [-2.3, -3.32, 1.64], "H106": [-4.62, 0.55, -0.05], "O229": [-3.81, -2.71, 1.8], "Si162": [4.03, 1.33, 2.82], "Si95": [-4.9, 0.2, -1.47]}}, {"charge": "0", "net_spin_moment_mu_B": 1, "atoms": [{"atom": "H290", "bonds_angstrom": {"Si94": 1.486}, "iao_charge": -0.15}, {"atom": "Si216", "bonds_angstrom": {"O103": 1.629, "O221": 1.638, "O243": 1.655, "Si91": 2.298}, "bond_angles_degrees": [103.5, 107.5, 108.1, 110.5, 111.8, 115.2], "iao_charge": 1.44, "iao_charge_in_the_clean_stack": 1.83}, {"atom": "Si91", "bonds_angstrom": {"Si216": 2.298, "Si81": 2.309, "Si88": 2.342}, "bond_angles_degrees": [110.3, 113.4, 120.3], "iao_charge": -0.09, "iao_charge_in_the_clean_stack": 1.08}, {"atom": "Si86", "bonds_angstrom": {"O99": 1.65, "Si73": 2.317, "Si89": 2.326, "Si78": 2.399}, "bond_angles_degrees": [94.1, 102.0, 106.3, 113.3, 120.2, 122.1], "iao_charge": 0.5, "iao_charge_in_the_clean_stack": -0.16}, {"atom": "Si94", "bonds_angstrom": {"H290": 1.486, "O99": 1.613, "O105": 1.63, "Si85": 2.379}, "bond_angles_degrees": [100.1, 103.9, 106.0, 108.1, 110.7, 127.3], "iao_charge": 1.15, "iao_charge_in_the_clean_stack": 1.09}, {"atom": "O99", "bonds_angstrom": {"Si94": 1.613, "Si86": 1.65}, "bond_angles_degrees": [140.5], "iao_charge": -0.91, "iao_charge_in_the_clean_stack": -0.9}, {"atom": "Hf125", "bonds_angstrom": {"O156": 1.967, "O171": 1.991, "O143": 2.11, "O192": 2.134, "O186": 2.144, "O137": 2.162}, "iao_charge": 1.54, "iao_charge_in_the_clean_stack": 1.54}, {"atom": "O174", "bonds_angstrom": {"Si273": 1.62, "Hf269": 2.112}, "bond_angles_degrees": [142.9], "iao_charge": -0.9, "iao_charge_in_the_clean_stack": -0.91}], "distances_across_the_defect_angstrom": {"Si216–Si91": 2.3}, "new_bonds_angstrom": {"Si86–O99": 1.65, "Si91–Si216": 2.3, "Si94–H290": 1.49}, "broken_bonds_angstrom": {"Si86–Si94": 3.07, "Si91–O99": 3.26, "Hf125–O174": 2.9, "O186–Hf237": 2.93}, "largest_move_of_a_host_atom_angstrom": {"within 5 Å": 1.54, "beyond": 0.52}, "hirshfeld_spins": {"Si91": 0.57}, "hyperfine_couplings_MHz": [{"atom": "Si91", "isotope": "Si-29", "isotropic": -277.2, "principal_values": [-423.9, -204.1, -203.4]}, {"atom": "Si76", "isotope": "Si-29", "isotropic": -43.3, "principal_values": [-52.3, -39.4, -38.3]}, {"atom": "Si75", "isotope": "Si-29", "isotropic": -40.5, "principal_values": [-48.8, -37.0, -35.8]}, {"atom": "Si216", "isotope": "Si-29", "isotropic": 14.2, "principal_values": [9.7, 14.9, 17.9]}], "localised_orbitals": [{"eV": -0.3, "spin": "up", "filling": 1.0, "share_on_the_near_atoms": 0.54, "largest_shares": {"Si91": 0.33, "Si76": 0.05}}, {"eV": 1.3, "spin": "down", "filling": 0.0, "share_on_the_near_atoms": 0.64, "largest_shares": {"Si91": 0.38}}], "included_correction_for_periodic_images_eV": 0.0}, {"charge": "−1", "net_spin_moment_mu_B": 0, "atoms": [{"atom": "H290", "bonds_angstrom": {"Si162": 1.64, "Hf271": 1.959}, "bond_angles_degrees": [106.6]}, {"atom": "Si216", "bonds_angstrom": {"O243": 1.624, "O221": 1.626, "O103": 1.634, "Si91": 2.37}, "bond_angles_degrees": [103.1, 106.5, 107.8, 108.1, 112.4, 118.5], "iao_charge": 1.44, "iao_charge_in_the_clean_stack": 1.83}, {"atom": "Si91", "bonds_angstrom": {"O99": 1.667, "Si81": 2.356, "Si216": 2.37, "Si88": 2.39}, "bond_angles_degrees": [105.1, 105.3, 106.9, 107.3, 114.2, 118.3], "iao_charge": 0.5, "iao_charge_in_the_clean_stack": 1.08}, {"atom": "Hf125", "bonds_angstrom": {"O156": 1.969, "O171": 1.993, "O143": 2.103, "O192": 2.126, "O186": 2.136, "O137": 2.165}, "iao_charge": 1.54, "iao_charge_in_the_clean_stack": 1.54}, {"atom": "O174", "bonds_angstrom": {"Si273": 1.618, "Hf269": 2.087}, "bond_angles_degrees": [143.6], "iao_charge": -0.9, "iao_charge_in_the_clean_stack": -0.91}, {"atom": "Hf150", "bonds_angstrom": {"O274": 1.963, "O234": 1.987, "O224": 2.037, "O154": 2.173, "O265": 2.201}, "iao_charge": 1.61, "iao_charge_in_the_clean_stack": 1.61}, {"atom": "O207", "bonds_angstrom": {"Hf213": 2.034, "Hf158": 2.242, "Hf267": 2.361}, "bond_angles_degrees": [86.9, 99.1, 141.9], "iao_charge": -0.83, "iao_charge_in_the_clean_stack": -0.84}, {"atom": "O186", "bonds_angstrom": {"Si170": 1.616, "Hf125": 2.136, "Hf161": 2.329}, "bond_angles_degrees": [86.7, 127.2, 134.6], "iao_charge": -0.88, "iao_charge_in_the_clean_stack": -0.91}], "distances_across_the_defect_angstrom": {"Si216–Si91": 2.37}, "new_bonds_angstrom": {"Si91–Si216": 2.37, "Si162–H290": 1.64, "Hf271–H290": 1.96}, "broken_bonds_angstrom": {"Hf125–O174": 3.0, "Hf150–O207": 2.83, "O186–Hf237": 3.05}, "largest_move_of_a_host_atom_angstrom": {"within 5 Å": 0.63, "beyond": 0.61}, "included_correction_for_periodic_images_eV": -0.11}], "hydrogen's_vibrations_in_r²SCAN": {"charge": "+1", "harmonic_modes_of_its_H_with_all_other_atoms_held_per_cm": [726, 885, 2111], "their_zero_point_energy_eV": {"H": 0.231, "D": 0.163}}, "higher_forms_with_the_passivant": {"charge +1": {"HSE06": [{"eV_higher": 0.06, "net_spin_moment_mu_B": 0, "new_bonds_angstrom": {"Si88–H290": 1.6, "Si91–Si216": 2.36, "Si91–H290": 1.63}, "broken_bonds_angstrom": {"Si88–Si91": 3.14, "Hf125–O174": 2.91, "O186–Hf237": 2.92}}], "r²SCAN": [{"eV_higher": 0.09, "net_spin_moment_mu_B": 0, "new_bonds_angstrom": {"Si88–H290": 1.6, "Si91–Si216": 2.36, "Si91–H290": 1.63, "Hf161–O186": 2.52}, "broken_bonds_angstrom": {"Si88–Si91": 3.14, "Hf172–O207": 2.86}}, {"eV_higher": 0.21, "net_spin_moment_mu_B": 0, "new_bonds_angstrom": {"Si91–Si216": 2.38, "O103–H290": 1.03, "Hf161–O186": 2.49}, "broken_bonds_angstrom": {"Hf125–O174": 2.9, "Hf172–O207": 2.87, "O186–Hf237": 2.86}}, {"eV_higher": 0.45, "net_spin_moment_mu_B": 0, "new_bonds_angstrom": {"Si91–Si216": 2.35, "Hf161–O186": 2.5, "O171–Hf250": 2.48, "O243–H290": 0.98}, "broken_bonds_angstrom": {"Hf125–O174": 3.02, "Hf172–O207": 2.88, "O179–Hf250": 2.92, "O186–Hf237": 2.94}}, {"eV_higher": 0.58, "net_spin_moment_mu_B": 0, "new_bonds_angstrom": {"Si91–Si216": 2.37, "O171–Hf250": 2.57, "O221–H290": 0.98}, "broken_bonds_angstrom": {"O179–Hf250": 2.94}}, {"eV_higher": 0.72, "net_spin_moment_mu_B": 0, "new_bonds_angstrom": {"Si86–O99": 1.67, "Si91–Si216": 2.32, "Si91–H290": 1.51, "Hf161–O186": 2.5}, "broken_bonds_angstrom": {"Si86–Si94": 3.13, "Si91–O99": 3.54, "Hf125–O174": 2.84, "Hf172–O207": 2.86, "O186–Hf237": 2.84}}, {"eV_higher": 1.01, "net_spin_moment_mu_B": 0, "new_bonds_angstrom": {"Si216–H290": 1.46}}]}, "charge 0": {"HSE06": [{"eV_higher": 0.18, "net_spin_moment_mu_B": 1, "new_bonds_angstrom": {"Si216–H290": 1.46}}], "r²SCAN": [{"eV_higher": 0.25, "net_spin_moment_mu_B": 1, "new_bonds_angstrom": {"Si216–H290": 1.46}}, {"eV_higher": 0.38, "net_spin_moment_mu_B": 1, "new_bonds_angstrom": {"Si86–O99": 1.65, "Si91–Si216": 2.31, "Si91–H290": 1.51, "Hf161–O186": 2.44}, "broken_bonds_angstrom": {"Si86–Si94": 3.13, "Si91–O99": 3.31, "Hf125–O174": 2.85, "Hf172–O207": 2.86, "O186–Hf237": 2.88}}, {"eV_higher": 0.41, "net_spin_moment_mu_B": 1, "new_bonds_angstrom": {"Hf161–O186": 2.57, "Si216–H290": 1.48}, "broken_bonds_angstrom": {"Hf172–O207": 2.85}}, {"eV_higher": 0.65, "net_spin_moment_mu_B": 1, "new_bonds_angstrom": {"Si216–H290": 1.46}}, {"eV_higher": 1.17, "net_spin_moment_mu_B": 1, "new_bonds_angstrom": {"Si91–H290": 1.46, "Hf161–O186": 2.67}}]}, "charge −1": {"HSE06": [{"eV_higher": 0.15, "net_spin_moment_mu_B": 0, "new_bonds_angstrom": {"Si91–Si216": 2.37, "Hf271–H290": 1.81}, "broken_bonds_angstrom": {"Hf125–O174": 2.96, "O186–Hf237": 3.03}}], "r²SCAN": [{"eV_higher": 0.13, "net_spin_moment_mu_B": 0, "new_bonds_angstrom": {"Si91–Si216": 2.37, "Hf161–O186": 2.36, "Hf271–H290": 1.8}, "broken_bonds_angstrom": {"Hf125–O174": 2.94, "Hf172–O207": 2.86, "O186–Hf237": 3.0}}, {"eV_higher": 0.51, "net_spin_moment_mu_B": 0, "new_bonds_angstrom": {"Si86–O99": 1.64, "Si91–Si216": 2.28, "Si94–H290": 1.48, "Hf161–O186": 2.41, "O173–Hf231": 2.71}, "broken_bonds_angstrom": {"Si86–Si94": 3.09, "Si91–O99": 3.09, "Hf150–O207": 2.91, "O186–Hf237": 2.87}}, {"eV_higher": 0.98, "net_spin_moment_mu_B": 0, "new_bonds_angstrom": {"Hf161–O186": 2.56, "Si216–H290": 1.44}, "broken_bonds_angstrom": {"Hf172–O207": 2.83}}]}}, "run_times": ["r²SCAN relaxation in our DFT code (289 atoms): 183 s on 16 vCPUs (AMD EPYC).", "search of the defect's forms with the learned potential PET-MAD, 6 runs (288 to 290 atoms): 224 to 573 s each on 16 vCPUs (AMD EPYC, Intel Xeon).", "r²SCAN single point with a search for lower states in our DFT code (289 atoms): 187 s on 32 vCPUs (AMD EPYC).", "r²SCAN rough single points on the proposed forms in our DFT code, 14 runs (288 to 290 atoms): 125 to 488 s each on 16 vCPUs (AMD EPYC, AMD EPYC 9755, Intel Xeon, Intel Xeon 6975P-C).", "r²SCAN relaxation in our DFT code, 72 runs (288 to 290 atoms): 15 to 49 s each on one H100.", "relaxations with a learned potential, and not DFT, 17 runs (288 to 290 atoms): 6 to 18 s each on one shared H100.", "r²SCAN single point with a search for lower states in our DFT code, 10 runs (288 to 290 atoms): 19 to 66 s each on one H100.", "HSE06 relaxation in our DFT code (289 atoms): 627 s on 32 vCPUs (AMD EPYC).", "HSE06 single point with a search for lower states in our DFT code (289 atoms): 73 s on one H200.", "HSE06 relaxation in our DFT code, 16 runs (288 to 290 atoms): 27 to 166 s each on one H100.", "HSE06 single point with a search for lower states in our DFT code, 9 runs (288 to 290 atoms): 66 to 88 s each on one H100.", "HISS single point with a search for lower states in our DFT code, 6 runs (288 to 289 atoms): 87 to 98 s each on one H100.", "HISS single point with a search for lower states in our DFT code (289 atoms): 122 s on one H200.", "TASK single point with a search for lower states in our DFT code, 6 runs (288 to 289 atoms): 20 to 38 s each on one H100.", "TASK single point with a search for lower states in our DFT code (289 atoms): 224 s on 32 vCPUs (AMD EPYC).", "r²SCAN displacements of hydrogen in our DFT code (289 atoms): 598 s on 16 vCPUs (Intel Xeon 6975P-C)."]}